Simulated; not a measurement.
{"material": "amorphous Y₀.₈Sc₀.₂O₁.₀₉N₀.₂₇ on GaN", "family": "amorphous insulators on GaN and silicon carbide", "design": {"channel": "GaN", "host": "Y", "guest": "Sc", "share": 0.2, "nitrogen": 0.2}, "what": "one cell of amorphous Y₀.₈Sc₀.₂O₁.₀₉N₀.₂₇", "formula": "Sc9Y35N12O48", "method": "Quenched from the melt with the learned potential PET-MAD, which also gave the vibrations, and relaxed with its cell in r²SCAN (our DFT code). The gap with vibrations is from one snapshot, so its difference from the gap at rest is noisy. A gap is at Γ. It passes over one filled level for every 20 anions, and up to as many empty ones that are spread over fewer than ten atoms. The optical permittivity is from r²SCAN in VASP.", "check_against_measurements": {"summary": "Barriers for holes were compared with 18 photoemission values from three groups, mostly of simple oxides on GaN. A change of insulator within one group's values was 0.63 eV off, against 1.03 eV for predicting no change, but among the metal oxides alone it was hardly better than predicting no change. Barriers for electrons failed the same check (1.6 eV off, no better than no change), and oxynitrides, the interface's own dipole and the other properties are unchecked.", "properties": {"barrier for holes": {"bar": "missed, with an error in a change of 0.63 eV, where 0.5 was allowed and predicting no change gives 1.03", "least_change_taken_as_resolved": "0.65 eV"}}, "failed": {"barrier for electrons": "an error in a change of 1.63 eV, against a bar of 0.50 and 1.60 for predicting no change"}}, "known_limit": "Against 12 measured cases on GaN and SiC, ten of this method's conduction edges were within about 0.8 eV, as often high as low. MgO's was about 3 eV too low, and that of an oxide of Al and Ti 1.5 eV too high. So a change in the barrier for electrons between insulators was no better than predicting none.", "caveats": ["By our own rule, a cell is partly crystallised if its cations' strongest Bragg peak is over half a perfect crystal's. Glassy ones have 0.15 to 0.4 of it, and some lie between.", "The hybrid's gaps of these glasses can miss those of real films by about 2 eV either way. Silica's is 9.9 eV against a measured 8.9 (Afanas'ev and Stesmans, 2000), and MgO's barriers on GaN are 2.3 eV for holes and 0.1 for electrons, against a measured 1.2 and 2.8 (Supardan and colleagues, 2019)."], "quench_ps": 13.8, "partly_crystallised": false, "density_g_cm3": 4.591, "optical_permittivity_zz": 4.364, "gap_ev": {"r2scan": 2.713, "hse06": 3.489, "dielectric_dependent_pbe0": 4.059, "dielectric_dependent_pbe0_with_vibrations": 4.135}, "cations": {"Sc": {"anions_around": 5.222, "median_bond_angstrom": 2.103}, "Y": {"anions_around": 5.943, "median_bond_angstrom": 2.306}}, "largest_force_left_ev_angstrom": 0.046, "structure_from_learned_potential": {"lattice_angstrom": [[11.766, 0.0, 0.0], [0.0, 11.766, 0.0], [0.0, 0.0, 11.766]], "sites_fractional": [["O", 0.4092, 0.943, 0.3213], ["Y", 0.7907, 0.8004, 0.0106], ["Y", 0.6145, 0.7106, 0.2554], ["Y", 0.4919, 0.1151, 0.3577], ["O", 0.2739, 0.9716, 0.5745], ["O", 0.1055, 0.8687, 0.7169], ["Y", 0.1312, 0.8258, 0.5353], ["Y", 0.4545, 0.3972, 0.4127], ["Sc", 0.28, 0.8126, 0.2636], ["Y", 0.0599, 0.8915, 0.0255], ["O", 0.1187, 0.3067, 0.6749], ["N", 0.0915, 0.6309, 0.5798], ["Y", 0.9349, 0.8293, 0.2727], ["Y", 0.9214, 0.631, 0.4781], ["O", 0.9401, 0.2893, 0.9265], ["O", 0.5647, 0.2931, 0.3038], ["O", 0.8635, 0.4452, 0.1061], ["O", 0.2926, 0.9186, 0.0992], ["Y", 0.2403, 0.2824, 0.2977], ["O", 0.7957, 0.7142, 0.33], ["Y", 0.6225, 0.0647, 0.6622], ["Sc", 0.853, 0.5772, 0.2276], ["O", 0.2676, 0.4253, 0.4236], ["O", 0.695, 0.693, 0.8902], ["N", 0.0127, 0.5996, 0.3132], ["Y", 0.7663, 0.3925, 0.5068], ["O", 0.599, 0.2266, 0.7627], ["Y", 0.48, 0.2535, 0.1267], ["O", 0.9279, 0.846, 0.8887], ["Y", 0.9318, 0.9468, 0.7372], ["N", 0.0869, 0.4601, 0.0379], ["O", 0.9016, 0.9324, 0.1119], ["Y", 0.7351, 0.2604, 0.9028], ["N", 0.4097, 0.5714, 0.9913], ["Y", 0.4051, 0.2065, 0.8346], ["N", 0.6271, 0.3341, 0.0367], ["O", 0.2547, 0.6359, 0.2218], ["Y", 0.7556, 0.0439, 0.1507], ["O", 0.5818, 0.0878, 0.1946], ["Y", 0.2367, 0.1614, 0.5681], ["N", 0.4816, 0.0042, 0.7676], ["Y", 0.0993, 0.1987, 0.8383], ["Y", 0.7392, 0.8908, 0.4676], ["O", 0.4365, 0.113, 0.9979], ["Y", 0.342, 0.7544, 0.0015], ["O", 0.9105, 0.6975, 0.1085], ["Sc", 0.9433, 0.4664, 0.9463], ["O", 0.4979, 0.5661, 0.3492], ["O", 0.128, 0.0362, 0.9342], ["Sc", 0.0763, 0.4806, 0.6758], ["O", 0.5811, 0.4159, 0.5516], ["N", 0.3485, 0.3936, 0.1732], ["Y", 0.482, 0.935, 0.1497], ["N", 0.3296, 0.7525, 0.8074], ["O", 0.4408, 0.7489, 0.1804], ["O", 0.3518, 0.1527, 0.2251], ["O", 0.6696, 0.8643, 0.1492], ["O", 0.8402, 0.2136, 0.1997], ["O", 0.7686, 0.947, 0.6477], ["Y", 0.2664, 0.4262, 0.9944], ["O", 0.7156, 0.0651, 0.9562], ["O", 0.2051, 0.5228, 0.796], ["O", 0.8447, 0.2256, 0.4825], ["O", 0.078, 0.169, 0.4768], ["O", 0.9675, 0.1259, 0.7208], ["Y", 0.7165, 0.3627, 0.2026], ["Y", 0.7825, 0.5949, 0.7564], ["Y", 0.9913, 0.2982, 0.1111], ["Y", 0.5289, 0.7721, 0.7934], ["N", 0.5326, 0.5843, 0.7283], ["O", 0.3696, 0.2193, 0.4567], ["Sc", 0.4044, 0.5604, 0.1875], ["Y", 0.1921, 0.5891, 0.4058], ["O", 0.5931, 0.7857, 0.4184], ["Sc", 0.5709, 0.4099, 0.7276], ["O", 0.5062, 0.861, 0.9689], ["Sc", 0.5539, 0.0139, 0.9226], ["O", 0.5856, 0.0214, 0.4896], ["O", 0.8347, 0.9897, 0.3329], ["O", 0.9304, 0.422, 0.5921], ["Sc", 0.9758, 0.245, 0.5946], ["Y", 0.5741, 0.631, 0.5398], ["O", 0.9483, 0.8257, 0.4772], ["Y", 0.1276, 0.6967, 0.802], ["N", 0.2752, 0.7652, 0.4305], ["Y", 0.0912, 0.6268, 0.136], ["O", 0.2493, 0.2473, 0.9541], ["O", 0.9677, 0.5661, 0.8046], ["O", 0.15, 0.7321, 0.9836], ["O", 0.1087, 0.8297, 0.2112], ["Y", 0.4262, 0.873, 0.4918], ["O", 0.7547, 0.5993, 0.5709], ["O", 0.7913, 0.4644, 0.3476], ["O", 0.4193, 0.3884, 0.8144], ["Y", 0.6067, 0.5208, 0.9767], ["Y", 0.2407, 0.1007, 0.0834], ["Sc", 0.3746, 0.564, 0.8045], ["N", 0.7213, 0.4379, 0.8251], ["N", 0.1002, 0.1846, 0.2096], ["O", 0.5426, 0.7985, 0.6196], ["Y", 0.2865, 0.9454, 0.7594], ["O", 0.2605, 0.1343, 0.7483], ["O", 0.6681, 0.5654, 0.149], ["Y", 0.9463, 0.1412, 0.3436]]}, "structure_after_r2scan": {"lattice_angstrom": [[11.358, 0.138, -0.104], [0.138, 11.847, 0.053], [-0.104, 0.053, 11.972]], "sites_fractional": [["O", 0.4151, 0.9419, 0.3195], ["Y", 0.7921, 0.8048, 0.0092], ["Y", 0.6149, 0.7117, 0.2611], ["Y", 0.5008, 0.1116, 0.3547], ["O", 0.2719, 0.9755, 0.5778], ["O", 0.0986, 0.8702, 0.7158], ["Y", 0.1273, 0.8174, 0.5395], ["Y", 0.4548, 0.3911, 0.4158], ["Sc", 0.2844, 0.8072, 0.2678], ["Y", 0.074, 0.8921, 0.0352], ["O", 0.1223, 0.3122, 0.6765], ["N", 0.0962, 0.629, 0.5732], ["Y", 0.9276, 0.8277, 0.2693], ["Y", 0.9221, 0.6204, 0.4717], ["O", 0.9396, 0.2903, 0.9306], ["O", 0.5636, 0.2893, 0.3023], ["O", 0.8405, 0.4533, 0.0933], ["O", 0.2807, 0.9227, 0.0925], ["Y", 0.2379, 0.2784, 0.2993], ["O", 0.8007, 0.6992, 0.3236], ["Y", 0.6283, 0.0647, 0.6653], ["Sc", 0.8627, 0.5693, 0.2273], ["O", 0.2654, 0.4157, 0.4296], ["O", 0.6988, 0.6906, 0.8938], ["N", 0.0217, 0.5795, 0.3103], ["Y", 0.762, 0.3964, 0.4991], ["O", 0.6003, 0.2244, 0.7649], ["Y", 0.4757, 0.2482, 0.1243], ["O", 0.9442, 0.8334, 0.8948], ["Y", 0.9376, 0.9626, 0.764], ["N", 0.0766, 0.4664, 0.0344], ["O", 0.9077, 0.9324, 0.1102], ["Y", 0.7379, 0.2567, 0.9024], ["N", 0.4076, 0.5707, 0.9881], ["Y", 0.408, 0.2113, 0.8394], ["N", 0.6191, 0.3257, 0.0289], ["O", 0.2643, 0.6343, 0.2274], ["Y", 0.7626, 0.0465, 0.1492], ["O", 0.5835, 0.0867, 0.1904], ["Y", 0.2433, 0.1657, 0.5696], ["N", 0.4887, 0.9968, 0.7687], ["Y", 0.0971, 0.2074, 0.8353], ["Y", 0.7476, 0.8916, 0.4762], ["O", 0.4349, 0.1056, 0.9978], ["Y", 0.3489, 0.7545, 0.002], ["O", 0.9061, 0.6962, 0.1133], ["Sc", 0.9276, 0.4686, 0.937], ["O", 0.4895, 0.5646, 0.3626], ["O", 0.1154, 0.0387, 0.9244], ["Sc", 0.0788, 0.4869, 0.675], ["O", 0.5771, 0.4115, 0.5573], ["N", 0.346, 0.3938, 0.1736], ["Y", 0.4794, 0.9389, 0.1472], ["N", 0.3296, 0.7565, 0.8107], ["O", 0.4417, 0.7542, 0.1781], ["O", 0.3498, 0.1485, 0.2224], ["O", 0.6778, 0.8631, 0.1571], ["O", 0.8357, 0.2184, 0.1981], ["O", 0.7817, 0.9478, 0.6547], ["Y", 0.2626, 0.4314, 0.9929], ["O", 0.7292, 0.0539, 0.9516], ["O", 0.1997, 0.5308, 0.8006], ["O", 0.8413, 0.2291, 0.4804], ["O", 0.0848, 0.1844, 0.4706], ["O", 0.9627, 0.14, 0.7183], ["Y", 0.7054, 0.3662, 0.1992], ["Y", 0.7685, 0.5961, 0.7502], ["Y", 0.9863, 0.3099, 0.1109], ["Y", 0.5308, 0.7775, 0.7929], ["N", 0.5392, 0.585, 0.7309], ["O", 0.3757, 0.2113, 0.4531], ["Sc", 0.4196, 0.552, 0.1847], ["Y", 0.2043, 0.5855, 0.4048], ["O", 0.6002, 0.7862, 0.4215], ["Sc", 0.5709, 0.4094, 0.729], ["O", 0.5171, 0.8604, 0.9713], ["Sc", 0.5593, 0.0113, 0.922], ["O", 0.5905, 0.021, 0.4949], ["O", 0.8375, 0.9928, 0.3321], ["O", 0.9326, 0.4276, 0.5806], ["Sc", 0.9782, 0.2539, 0.5895], ["Y", 0.5633, 0.633, 0.5377], ["O", 0.9446, 0.8155, 0.4665], ["Y", 0.1094, 0.7037, 0.8153], ["N", 0.2804, 0.7665, 0.4335], ["Y", 0.0973, 0.6253, 0.1387], ["O", 0.2491, 0.2521, 0.9554], ["O", 0.9607, 0.5679, 0.7979], ["O", 0.155, 0.7293, 0.9902], ["O", 0.1084, 0.8213, 0.2154], ["Y", 0.4277, 0.8807, 0.4932], ["O", 0.7504, 0.5958, 0.5633], ["O", 0.7912, 0.4588, 0.339], ["O", 0.418, 0.3922, 0.8132], ["Y", 0.6062, 0.5161, 0.9757], ["Y", 0.234, 0.1069, 0.0802], ["Sc", 0.3719, 0.5714, 0.806], ["N", 0.7307, 0.4354, 0.8291], ["N", 0.0965, 0.1886, 0.2056], ["O", 0.5443, 0.7984, 0.6197], ["Y", 0.2828, 0.9486, 0.7593], ["O", 0.2647, 0.1372, 0.7499], ["O", 0.615, 0.5512, 0.1577], ["Y", 0.9446, 0.1478, 0.3429]]}, "run_times": ["r²SCAN and HSE06 on the channel's crystal in our DFT code (4 atoms): 11 s on 16 vCPUs (Intel Xeon).", "melt, quench and vibrations of the glass with PET-MAD, 6 runs (104 atoms): 1,548 to 1,673 s each on 4 vCPUs (AMD EPYC).", "r²SCAN relaxation of the glass in our DFT code, 6 runs (104 atoms): 219 to 1,127 s each on 16 vCPUs (Intel Xeon).", "levels of the glass in our DFT code, once with HSE06 and twice with dielectric-dependent PBE0, 6 runs (104 atoms): 398 to 725 s each on 16 vCPUs (Intel Xeon).", "melt and quench of the insulator on the channel with PET-MAD, 10 runs (283 atoms): 1,204 to 2,532 s each on 16 vCPUs (AMD EPYC).", "r²SCAN relaxation of the stack in our DFT code, 10 runs (373 atoms): 457 to 1,214 s each on 16 vCPUs (Intel Xeon)."]}